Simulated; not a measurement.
{"formula": "Hf3TeBr7", "space_group": "Cm", "property": "refractive index and optical absorption", "method": {"name": "r²SCAN+rVV10 by independent particles, moved to HSE06's gap, without excitons, local fields, phonons or spin–orbit coupling", "program": "dft", "known_error": "We have no test on magnets, and in our tests on 54 other crystals with direct gaps over 1.2 eV, it missed the refractive index measured below the gap by 3% on average."}, "notes": ["In a magnet one shift for all transitions is crude, and those within an ion's own shell, which colour many such crystals, are missing. Local fields would lower the index and the absorption most for light polarised perpendicular to its layers. In our tests on four layered semiconductors, that index less the one within the layers was 0.2 to 0.6 too high, so a large birefringence may be half the real one, and a small one many times too small or of the wrong sign. If p, d or f levels of Te form a band edge, spin–orbit coupling mixes them, which can brighten a weak or forbidden transition, though not one that parity forbids, and can shrink the spread between polarisations.", "The onsets share the error of HSE06's gap. We have no test on such magnets, and in our tests on 44 magnetic insulators of 3d metals HSE06 missed the measured gap by 0.7 eV on average.", "The remaining notes are on the crystal's structure and ground state.", "Without a U, the gap in r²SCAN+rVV10 of a compound with moments on an open d shell can be several times too narrow.", "r²SCAN+rVV10 can choose the wrong magnetic order, or give one to a crystal that really has none."], "caution": "Some of these results are doubtful; see the notes after them.", "values": {"refractive_index_at_long_wavelengths": 2.41, "electronic_permittivity": 5.79, "refractive_index_at_589_nm": 2.64, "refractive_index_at_589_nm_by_polarisation": {"nearly perpendicular to the ab plane": 2.3, "at 4° from a": 2.6, "along b": 3.0}, "birefringence_at_long_wavelengths": 0.174, "birefringence_at_589_nm": 0.695, "abbe_number": null, "onset_of_direct_absorption_at_1_per_μm_eV": 1.11, "onset_above_band_gap_eV": 0.16, "onset_of_direct_absorption_at_10_per_μm_eV": 2.77, "direct_absorption_at_589_nm_per_μm": 7.5, "efficiency_of_an_ideal_solar_cell_0.5_μm_thick_by_direct_absorption_percent": 20.3}, "structure": {"cell": {"a": 12.775, "b": 7.515, "c": 6.819, "beta": 90.6}, "sites": [["Hf", "2a", 0, 0, 0], ["Hf", "4b", 0.2102, 0.2208, 0.0067], ["Te", "2a", 0.1513, 0, 0.316], ["Br", "2a", 0.3118, 0, 0.773], ["Br", "2a", 0.6379, 0, 0.2114], ["Br", "2a", 0.8054, 0, 0.7818], ["Br", "4b", 0.0548, 0.253, 0.7512], ["Br", "4b", 0.3931, 0.2568, 0.2115]], "relaxed_in": "r²SCAN+rVV10", "starting_structure": "a calculated one from the Alexandria database"}, "ground_state": {"method": "r²SCAN+rVV10", "program": "dft", "energy_above_hull_meV_per_atom": 18, "magnetic_order": "antiferromagnetic"}, "notes_on_the_results": {"notes": ["Every transition is moved up by 0.43 eV, which makes the least direct gap 1.07 eV, as in HSE06. The band gap in HSE06 is 0.95 eV, and without phonons nothing is absorbed between the two.", "The transition across r²SCAN+rVV10's least direct gap is forbidden or nearly so: its Kane energy 2|p|²/m is under 0.01 eV. The first transition at that point whose mean Kane energy is 1 eV or more lies 2.57 eV higher.", "Some polarisation reaches 1 per μm at 1.08 eV, and at 1.21 eV all of them do, a spread of 0.13 eV. The first polarisation lies at 7° from c and the last nearly perpendicular to the bc plane, 89° apart.", "Up to 8 eV, the mean ε₂, smoothed by 0.1 eV, has peaks of 1.2 at 1.4 eV, 1.3 at 2.1 eV, 5.5 at 3.7 eV and 5.7 at 5.8 eV.", "Light of 589 nm lies above the direct gap, so the index there is the real part of a complex one, which we haven't tested and which can change fast with the wavelength. The mean index rises by 0.0533 from 656 to 486 nm, for an Abbe number of 30.5, which doesn't count, since the crystal absorbs at or near those wavelengths.", "Sunlight (AM1.5G) offers 51.1 mA/cm² above the band gap of 0.95 eV, of which a film 500 nm thick on a mirror, with no reflection at its front, absorbs 34.0 by direct transitions. With only the radiative loss of a perfect absorber with that gap, a film's efficiency would be 20.3%.", "The remaining notes are on the crystal's structure and ground state.", "The crystal's relaxation began in space group P3m1 with 11 atoms in the primitive cell, and didn't keep that symmetry."]}, "run_times": {"this_property": ["HSE06 single point with band energies (22 atoms, 16 k-points, bands at 4 k-points, spin-polarised): 1.9 min on 32 vCPUs (Intel Xeon).", "r²SCAN+rVV10 single point with independent-particle optics (22 atoms, 72 k-points, 288 bands, k·p interpolation between the k-points, spin-polarised): 5.6 min on 16 vCPUs (Intel Xeon).", "r²SCAN+rVV10 single point with independent-particle optics (22 atoms, 72 k-points, 1 k-point for the optics, 65 empty bands, spin-polarised): 78 s on 16 vCPUs (AMD EPYC).", "Together these used 2.9 vCPU-hours."]}}